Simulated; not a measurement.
{"material": "amorphous Sn₆₀In₂₀W₂₀ oxide", "nominal_atomic_percent": {"In": 6.45, "O": 67.74, "Sn": 19.35, "W": 6.45}, "how_its_cells_were_made": "The learned potential PET-MAD-S 1.6 cooled 6 melts of about 99 atoms (starting temperature 3300 to 3600 K) at 73 to 79 K/ps, with its pressure corrected to DFT's, to 45% of their starting temperature, and then to 300 K in a few ps. VASP, in r²SCAN+rVV10 without spin, then relaxed each glass's atoms and volume at 0 K. Springs kept the hot anions from pairing. So fast a quench leaves more disorder than a real glass has, and the composition may really crystallise or unmix.", "cell": "Number 2 of 6. One cell's values scatter about the glass's.", "atoms_in_the_cell": {"In": 6, "O": 65, "Sn": 19, "W": 6}, "structure": {"method": "A learned potential's quench, last relaxed in r²SCAN+rVV10 by our DFT code.", "cubic_cell_side_angstrom": 10.773, "positions_angstrom": {"In": [[0.92, 6.81, 4.73], [0.26, 3.21, 5.69], [6.42, 0.13, 9.92], [3.11, 2.4, 1.48], [9.65, 6.17, 0.38], [9.75, 3.04, 8.85]], "O": [[0.64, 10.12, 7.37], [0.05, 10.2, 10.13], [6.64, 4.47, 1.05], [1.87, 4.57, 5.37], [4.89, 10.63, 0.74], [6.6, 7.35, 4.39], [6.64, 1.84, 0.44], [7.67, 6.73, 10.4], [9.06, 7.11, 5.8], [5.43, 4.03, 3.63], [6.69, 1.66, 8.47], [3.09, 7.81, 6.08], [3.61, 6.78, 8.41], [0.71, 6.12, 1.65], [2.62, 5.95, 10.73], [8.14, 10.1, 0.04], [8.89, 8.5, 3.32], [10.13, 0.15, 1.93], [10.23, 5.35, 9.32], [0.83, 1.98, 9.25], [9.39, 8.09, 8.13], [3.85, 3.57, 10.75], [2.55, 9.72, 9.12], [7.94, 3.84, 9.69], [9.51, 4.22, 1.19], [10.37, 5.48, 3.97], [4.91, 9.41, 9.42], [4.94, 9.49, 4.18], [7.98, 2.68, 2.68], [8.3, 1.88, 5.21], [2.65, 4.4, 8.29], [2.64, 7.28, 3.67], [3.81, 2.52, 5.93], [5.95, 1.48, 4.12], [2.4, 10.67, 4.26], [10.4, 0.34, 4.8], [0.86, 6.5, 6.82], [7.61, 9.88, 8.19], [1.07, 2.73, 1.25], [2.34, 0.52, 0.6], [4.75, 6.69, 2.37], [3.74, 1.52, 8.81], [7.63, 6.16, 7.6], [6.36, 3.26, 6.2], [0.59, 8.77, 5.03], [5.59, 8.13, 6.74], [5.51, 0.55, 6.53], [8.16, 6.22, 2.13], [3.07, 10.42, 6.62], [9.25, 2.0, 10.7], [9.8, 4.1, 7.02], [7.77, 9.75, 5.63], [10.67, 2.76, 3.7], [9.29, 1.1, 7.77], [5.22, 6.05, 10.3], [6.91, 8.67, 1.76], [7.85, 0.0, 2.84], [7.9, 4.6, 4.52], [3.01, 8.46, 0.94], [2.57, 4.52, 2.65], [1.31, 1.57, 6.34], [9.88, 8.21, 0.87], [4.26, 5.55, 5.44], [3.43, 2.07, 3.43], [5.23, 4.29, 8.47]], "Sn": [[2.74, 6.52, 1.85], [7.53, 0.73, 6.77], [6.81, 5.37, 9.18], [0.35, 4.27, 2.4], [4.23, 0.65, 4.89], [9.8, 6.12, 7.54], [3.94, 8.76, 7.72], [8.5, 6.44, 4.02], [3.55, 3.88, 4.39], [4.53, 7.45, 4.63], [5.03, 2.39, 7.57], [7.59, 8.16, 6.96], [6.44, 6.68, 1.27], [2.03, 0.83, 8.09], [2.77, 5.85, 6.85], [9.71, 10.02, 8.56], [0.28, 1.15, 0.29], [6.93, 9.31, 3.82], [9.26, 1.29, 3.5]], "W": [[7.79, 3.13, 0.81], [3.45, 9.89, 0.01], [3.7, 5.0, 9.68], [6.79, 3.15, 4.47], [8.85, 9.44, 1.56], [1.11, 10.38, 5.48]]}}, "density": {"method": "The volume that VASP's r²SCAN+rVV10 gave after the learned potential's quench.", "known_error": "It was 4% from the measured density (root mean square) in 45 oxide glasses and dense films.", "g_per_cm3": 6.76}, "thermal_conductivity": {"method": "Calculated by the harmonic theory of Allen and Feldman, in r²SCAN+rVV10 without spin, by our plane-wave PAW DFT code. That relaxed the cell's atoms again at its volume, to 0.003 eV/Å, and found its force constants by perturbation theory, at 500 eV and Γ. They were interpolated to 4×4×4 wavevectors, with the long-ranged forces of the Born charges. A mode's diffusivity sums its couplings to the others by the heat flux, and we gave that sum's delta function a Gaussian's standard deviation of 1.2 meV, which is four spacings of the lower half of the modes. The modes have Bose–Einstein statistics, and the structure is frozen at every temperature. Anharmonicity, the long free paths of sound waves, any electrons' heat and a film's interfaces are left out.", "known_error": "It usually reads low, and it failed its check on films. For about 55 bulk oxide glasses at room temperature, it gave a median 0.8 of the measured value, and 0.65 to 1.1 for eight in ten. About a quarter of those were measured as diffusivities, which we multiplied by our own heat capacities. For 19 oxide and nitride films the median was 0.8 too, but that range was 0.5 to 1.6, and it predicted the changes between one laboratory's films no better than assuming none. In–Zn and In–Ga–Zn oxides read 0.45 to 0.75, and no oxide of Hf or Zr could be checked. Other temperatures are nearly unchecked, and the cold values can be much lower still, as Si₃N₄'s was at 100 K.", "at_300_k_w_per_m_k": 0.674, "along_x_y_and_z_at_300_k_w_per_m_k": [0.656, 0.689, 0.677], "by_temperature_w_per_m_k": {"100 K": 0.362, "150 K": 0.483, "200 K": 0.569, "250 K": 0.63, "300 K": 0.674, "400 K": 0.729, "500 K": 0.759, "600 K": 0.778}}, "dielectric_response": {"method": "Perturbation theory in r²SCAN+rVV10 by our DFT code, on a shifted 2×2×2 mesh, with the ions' part from the harmonic modes at Γ. One soft mode can dominate that part in a cell.", "known_error": "These weren't themselves checked against measurements. In 356 oxide cells both constants were a median 2% above those of a method in VASP, whose static constant erred by about 25% against measured oxides. That one was 1.6 to 1.8 times too high for five of nine films with much La or Zr, and only 0.4 to 0.6 of the four highest measured constants, those of Nb₂O₅, SrTa₂O₆, LaLuO₃ and a bismuth borate.", "electronic_dielectric_constant": 4.26, "static_dielectric_constant": 15.1, "mean_born_charges_e": {"In": 3.56, "O": -2.11, "Sn": 4.25, "W": 5.9}}, "run_times": ["r²SCAN+rVV10 relaxation, perturbation theory with a field and Allen–Feldman sums in our DFT code (96 atoms): 568 s on 16 vCPUs (AMD EPYC)."]}